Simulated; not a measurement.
{"formula": "MnNi9Ge2", "space_group": "P4/mmm", "property": "Bader charges", "method": {"name": "r²SCAN, with Bader's analysis of the density", "program": "our DFT code", "known_error": "In our tests on over 100 crystals, our DFT code's and VASP's mean charges of an element differed by 0.01 e in the median, and by about 0.3 e at most, in perchlorates, where our DFT code's match a calculation with all the electrons."}, "notes": ["Sites are numbered by element in the order of the structure's list, and are given only where an element's atoms differ by 0.05 e or more.", "A Bader charge is not an oxidation state: in a salt it's usually smaller, and in an alloy it also counts how the atoms share the space.", "Our own script averages the atoms' charges, and gives any maximum of the density on a bond between two like atoms of a non-metal or metalloid to those atoms.", "Electrons between the atoms, as in an electride, count as an atom's unless the density has a maximum there.", "The remaining notes are on the crystal's structure and ground state.", "r²SCAN can give a metal moments that are too large, or that the real one lacks, and can choose the wrong order."], "caution": "The crystal's structure or ground state is in some doubt; see the notes after the results.", "structure": {"cell": {"a": 3.543, "c": 10.612}, "sites": [["Mn", "1a", 0, 0, 0], ["Ni", "1c", 0.5, 0.5, 0], ["Ni", "2e", 0, 0.5, 0.5], ["Ni", "2h", 0.5, 0.5, 0.3353], ["Ni", "4i", 0, 0.5, 0.1676], ["Ge", "2g", 0, 0, 0.3317]], "relaxed_in": "r²SCAN", "starting_structure": "a calculated one from the Alexandria database"}, "values": {"mean_charges_e": {"Mn": 0.69, "Ni": -0.12, "Ge": 0.2}, "charges_of_unlike_sites_e": {"Ni1": -0.2, "Ni2": -0.07, "Ni3": -0.07, "Ni4": -0.15}, "mean_basin_volumes_Å3": {"Mn": 10.0, "Ni": 10.9, "Ge": 12.4}}, "ground_state": {"method": "r²SCAN", "program": "our DFT code", "energy_above_hull_meV_per_atom": 14, "magnetic_order": "ferromagnetic", "kind_of_order_is_decided_in_this_method": false}, "notes_on_the_results": {"notes": ["The remaining notes are on the crystal's structure and ground state.", "The magnetic order is undecided, since the lowest states are too close to rank with confidence."]}, "run_times": {"this_property": ["Our DFT code, r²SCAN single point with Bader charges (12 atoms, 784 k-points, spin-polarised): 50 s on 16 vCPUs (AMD EPYC)."]}}